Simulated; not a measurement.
{"series": "Core levels after a step on α-cristobalite SiO₂(101) with 4.9 single silanols per nm²: first AlL₃ binds at O–H and loses L as HL; and in this step NH₃ replaces the grafted group's L with NH₂, releasing HL", "what_changes": "the ligand L", "about": "These values are gathered from the members' own records, and the series may have further members that aren't given here. A pair of members is compared in the methods that have both. The methods disagree on it if two put it in opposite orders, each by more than any stated margin, and it's otherwise too close to tell if one is within that margin. Signs are counted likewise. A percentage is null where the mean size is within the margin. Agreement between methods doesn't show that they're right.", "quantities": [{"quantity": "Al 2p3/2 binding energy from the clean face's vacuum level, in eV", "methods_and_checks": ["Plane-wave PAW DFT in VASP 6.6.1, as the difference of total energies with and without a core hole, corrected on a surface for the hole's periodic images. Each functional takes the same structure, which r²SCAN+rVV10 in our DFT code relaxed, mostly from a learned potential's proposal. Each element's binding energies are tied to one measured line, so the functionals' agreement on their size shows little, and it's their changes between members that test them. The runs have a frozen core, and on our test molecules r²SCAN's 2p shifts of Al, Si, P and S were on average 6 to 7% larger than all-electron PySCF's, by up to 0.6 eV, and some metals' were off by as large a share or more. A small shift whose initial- and final-state parts nearly cancel can be off by a larger one. A member with unlike atoms of an element gives the sort that its note names. Unless the quantity names an element, that atom can be of another element from one member to the next, as the one that binds comes first. Outside metals each face has its own zero, its vacuum level, so a change of binding energy between faces includes that of their potentials, and spectra wouldn't show it as it stands. Members can differ in their site and coverage, and their own records have the known errors."], "members": [{"member": "Cl", "note": "2p3/2 of Al in AlClH2N, bonded to N and Cl, and to 2 O of the surface; its sort is unchecked against measurements", "r²SCAN": 80.58, "HSE06": 80.55, "PBEsol": 80.38}, {"member": "Et", "note": "2p3/2 of Al in C2H7AlN, bonded to N and C, and to 2 O of the surface; its sort is unchecked against measurements", "r²SCAN": 79.34, "HSE06": 79.31, "PBEsol": 79.2}, {"member": "Me", "note": "2p3/2 of Al in CH5AlN, bonded to N and C, and to 2 O of the surface; its sort is unchecked against measurements", "r²SCAN": 79.49, "HSE06": 79.46, "PBEsol": 79.35}], "agreement": {"margin": 0.1, "all methods": {"on_each_member's_sign": {"agree": 3, "disagree": 0}, "on_each_pair's_order": {"agree": 3, "disagree": 0}}, "HSE06 against r²SCAN": {"on_each_member's_sign": {"agree": 3, "disagree": 0}, "on_each_pair's_order": {"agree": 3, "disagree": 0}, "mean_difference": -0.03, "mean_absolute_difference_as_percent_of_the_mean_size": 0.0, "mean_absolute_difference_in_changes_between_members_as_percent_of_their_mean_size": 0.0}, "PBEsol against r²SCAN": {"on_each_member's_sign": {"agree": 3, "disagree": 0}, "on_each_pair's_order": {"agree": 3, "disagree": 0}, "mean_difference": -0.16, "mean_absolute_difference_as_percent_of_the_mean_size": 0.2, "mean_absolute_difference_in_changes_between_members_as_percent_of_their_mean_size": 4.8}}}, {"quantity": "N 1s binding energy from the clean face's vacuum level, in eV", "methods_and_checks": ["Plane-wave PAW DFT in VASP 6.6.1, as the difference of total energies with and without a core hole, corrected on a surface for the hole's periodic images. Each functional takes the same structure, which r²SCAN+rVV10 in our DFT code relaxed, mostly from a learned potential's proposal. Each element's binding energies are tied to one measured line, so the functionals' agreement on their size shows little, and it's their changes between members that test them. The runs have a frozen core, and on our test molecules r²SCAN's 2p shifts of Al, Si, P and S were on average 6 to 7% larger than all-electron PySCF's, by up to 0.6 eV, and some metals' were off by as large a share or more. A small shift whose initial- and final-state parts nearly cancel can be off by a larger one. A member with unlike atoms of an element gives the sort that its note names. Unless the quantity names an element, that atom can be of another element from one member to the next, as the one that binds comes first. Outside metals each face has its own zero, its vacuum level, so a change of binding energy between faces includes that of their potentials, and spectra wouldn't show it as it stands. Members can differ in their site and coverage, and their own records have the known errors."], "members": [{"member": "Cl", "note": "1s of N in AlClH2N, bonded to 2 H and Al; its sort is unchecked against measurements", "r²SCAN": 404.25, "HSE06": 404.26, "PBEsol": 404.32}, {"member": "Et", "note": "1s of N in C2H7AlN, bonded to 2 H and Al; its sort is unchecked against measurements", "r²SCAN": 403.89, "HSE06": 403.9, "PBEsol": 403.93}, {"member": "Me", "note": "1s of N in CH5AlN, bonded to 2 H and Al; its sort is unchecked against measurements", "r²SCAN": 403.96, "HSE06": 403.97, "PBEsol": 404.01}], "agreement": {"margin": 0.1, "all methods": {"on_each_member's_sign": {"agree": 3, "disagree": 0}, "on_each_pair's_order": {"agree": 2, "disagree": 0, "too_close_to_tell": 1}}, "HSE06 against r²SCAN": {"on_each_member's_sign": {"agree": 3, "disagree": 0}, "on_each_pair's_order": {"agree": 2, "disagree": 0, "too_close_to_tell": 1}, "mean_difference": 0.01, "mean_absolute_difference_as_percent_of_the_mean_size": 0.0, "mean_absolute_difference_in_changes_between_members_as_percent_of_their_mean_size": 0.0}, "PBEsol against r²SCAN": {"on_each_member's_sign": {"agree": 3, "disagree": 0}, "on_each_pair's_order": {"agree": 2, "disagree": 0, "too_close_to_tell": 1}, "mean_difference": 0.0533, "mean_absolute_difference_as_percent_of_the_mean_size": 0.0, "mean_absolute_difference_in_changes_between_members_as_percent_of_their_mean_size": 8.3}}}, {"quantity": "shift from the substrate's own line, of a surface atom that the species has changed, in eV", "methods_and_checks": ["Plane-wave PAW DFT in VASP 6.6.1, as the difference of total energies with and without a core hole, corrected on a surface for the hole's periodic images. Each functional takes the same structure, which r²SCAN+rVV10 in our DFT code relaxed, mostly from a learned potential's proposal. Each element's binding energies are tied to one measured line, so the functionals' agreement on their size shows little, and it's their changes between members that test them. The runs have a frozen core, and on our test molecules r²SCAN's 2p shifts of Al, Si, P and S were on average 6 to 7% larger than all-electron PySCF's, by up to 0.6 eV, and some metals' were off by as large a share or more. A small shift whose initial- and final-state parts nearly cancel can be off by a larger one. A member with unlike atoms of an element gives the sort that its note names. Unless the quantity names an element, that atom can be of another element from one member to the next, as the one that binds comes first. Outside metals each face has its own zero, its vacuum level, so a change of binding energy between faces includes that of their potentials, and spectra wouldn't show it as it stands. Members can differ in their site and coverage, and their own records have the known errors."], "members": [{"member": "Cl", "note": "1s of surface O bonded to Si, and to Al of the species; its sort is unchecked against measurements", "r²SCAN": -0.93, "HSE06": -0.95, "PBEsol": -0.88}, {"member": "Et", "note": "1s of surface O bonded to Si, and to Al of the species; its sort is unchecked against measurements", "r²SCAN": -1.31, "HSE06": -1.34, "PBEsol": -1.26}, {"member": "Me", "note": "1s of surface O bonded to Si, and to Al of the species; its sort is unchecked against measurements", "r²SCAN": -1.26, "HSE06": -1.29, "PBEsol": -1.21}], "agreement": {"margin": 0.1, "all methods": {"on_each_member's_sign": {"agree": 3, "disagree": 0}, "on_each_pair's_order": {"agree": 2, "disagree": 0, "too_close_to_tell": 1}}, "HSE06 against r²SCAN": {"on_each_member's_sign": {"agree": 3, "disagree": 0}, "on_each_pair's_order": {"agree": 2, "disagree": 0, "too_close_to_tell": 1}, "mean_difference": -0.0267, "mean_absolute_difference_as_percent_of_the_mean_size": 2.3, "mean_absolute_difference_in_changes_between_members_as_percent_of_their_mean_size": 2.6}, "PBEsol against r²SCAN": {"on_each_member's_sign": {"agree": 3, "disagree": 0}, "on_each_pair's_order": {"agree": 2, "disagree": 0, "too_close_to_tell": 1}, "mean_difference": 0.05, "mean_absolute_difference_as_percent_of_the_mean_size": 4.3, "mean_absolute_difference_in_changes_between_members_as_percent_of_their_mean_size": 0.0}}}, {"quantity": "C 1s binding energy from the clean face's vacuum level, in eV", "methods_and_checks": ["Plane-wave PAW DFT in VASP 6.6.1, as the difference of total energies with and without a core hole, corrected on a surface for the hole's periodic images. Each functional takes the same structure, which r²SCAN+rVV10 in our DFT code relaxed, mostly from a learned potential's proposal. Each element's binding energies are tied to one measured line, so the functionals' agreement on their size shows little, and it's their changes between members that test them. The runs have a frozen core, and on our test molecules r²SCAN's 2p shifts of Al, Si, P and S were on average 6 to 7% larger than all-electron PySCF's, by up to 0.6 eV, and some metals' were off by as large a share or more. A small shift whose initial- and final-state parts nearly cancel can be off by a larger one. A member with unlike atoms of an element gives the sort that its note names. Unless the quantity names an element, that atom can be of another element from one member to the next, as the one that binds comes first. Outside metals each face has its own zero, its vacuum level, so a change of binding energy between faces includes that of their potentials, and spectra wouldn't show it as it stands. Members can differ in their site and coverage, and their own records have the known errors."], "members": [{"member": "Et", "note": "1s of C in C2H7AlN, bonded to 2 H, C and Al; its sort is unchecked against measurements", "r²SCAN": 288.98, "HSE06": 289.04, "PBEsol": 289.11}, {"member": "Me", "note": "1s of C in CH5AlN, bonded to 3 H and Al; its sort is unchecked against measurements", "r²SCAN": 289.04, "HSE06": 289.09, "PBEsol": 289.13}], "agreement": {"margin": 0.1, "all methods": {"on_each_member's_sign": {"agree": 2, "disagree": 0}, "on_each_pair's_order": {"agree": 0, "disagree": 0, "too_close_to_tell": 1}}, "HSE06 against r²SCAN": {"on_each_member's_sign": {"agree": 2, "disagree": 0}, "on_each_pair's_order": {"agree": 0, "disagree": 0, "too_close_to_tell": 1}, "mean_difference": 0.055, "mean_absolute_difference_as_percent_of_the_mean_size": 0.0, "mean_absolute_difference_in_changes_between_members_as_percent_of_their_mean_size": null}, "PBEsol against r²SCAN": {"on_each_member's_sign": {"agree": 2, "disagree": 0}, "on_each_pair's_order": {"agree": 0, "disagree": 0, "too_close_to_tell": 1}, "mean_difference": 0.11, "mean_absolute_difference_as_percent_of_the_mean_size": 0.0, "mean_absolute_difference_in_changes_between_members_as_percent_of_their_mean_size": null}}}]}